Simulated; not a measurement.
{"formula": "C8H10N6O5", "space_group": "P2_1", "property": "electric field gradients and quadrupole couplings", "method": {"name": "r²SCAN+rVV10", "program": "dft", "known_error": "In our tests on 74 crystals, 83 quadrupole couplings of various elements lay typically 10% from the measured ones, and within 25% four times in five, though small ones can be far off."}, "notes": ["The gradients are for atoms at rest. Vzz is the tensor's principal value of largest size. A coupling is the size of eQVzz/h, for the isotope's tabulated quadrupole moment Q (Stone, IAEA, INDC(NDS)-0833, 2021). A site's number counts its element's sites in the structure's order.", "Our tests had no ²H, and no ¹⁴N in a molecule. Where water or a CH₃, NH₃ or NH₄ group turns, a measured coupling is an average, and can be far smaller.", "The remaining notes are on the crystal's structure and ground state.", "In a crystal of molecules, the gap in r²SCAN+rVV10 was typically 35 to 45% narrower than by G₀W₀ in our tests."], "caution": "Some of these results are doubtful; see the notes after them.", "values": {"sites": {"C1": {"Vzz_1e21_V_per_m2": 2.11, "asymmetry": 0.13}, "C2": {"Vzz_1e21_V_per_m2": -3.25, "asymmetry": 0.11}, "C3": {"Vzz_1e21_V_per_m2": 1.21, "asymmetry": 0.07}, "C4": {"Vzz_1e21_V_per_m2": -2.71, "asymmetry": 0.11}, "C5": {"Vzz_1e21_V_per_m2": 1.95, "asymmetry": 0.42}, "C6": {"Vzz_1e21_V_per_m2": 1.82, "asymmetry": 0.19}, "C7": {"Vzz_1e21_V_per_m2": -2.29, "asymmetry": 0.32}, "C8": {"Vzz_1e21_V_per_m2": 1.39, "asymmetry": 0.23}, "H1": {"Vzz_1e21_V_per_m2": 2.53, "asymmetry": 0.09, "isotope": "2H", "quadrupole_coupling_size_MHz": 0.175, "highest_NQR_line_MHz": 0.135}, "H2": {"Vzz_1e21_V_per_m2": 2.78, "asymmetry": 0.04, "isotope": "2H", "quadrupole_coupling_size_MHz": 0.192, "highest_NQR_line_MHz": 0.146}, "H3": {"Vzz_1e21_V_per_m2": 2.83, "asymmetry": 0.04, "isotope": "2H", "quadrupole_coupling_size_MHz": 0.196, "highest_NQR_line_MHz": 0.149}, "H4": {"Vzz_1e21_V_per_m2": 3.09, "asymmetry": 0.13, "isotope": "2H", "quadrupole_coupling_size_MHz": 0.214, "highest_NQR_line_MHz": 0.167}, "H5": {"Vzz_1e21_V_per_m2": 2.74, "asymmetry": 0.02, "isotope": "2H", "quadrupole_coupling_size_MHz": 0.189, "highest_NQR_line_MHz": 0.143}, "H6": {"Vzz_1e21_V_per_m2": 2.81, "asymmetry": 0.05, "isotope": "2H", "quadrupole_coupling_size_MHz": 0.194, "highest_NQR_line_MHz": 0.148}, "H7": {"Vzz_1e21_V_per_m2": 2.76, "asymmetry": 0.05, "isotope": "2H", "quadrupole_coupling_size_MHz": 0.191, "highest_NQR_line_MHz": 0.145}, "H8": {"Vzz_1e21_V_per_m2": 3.17, "asymmetry": 0.12, "isotope": "2H", "quadrupole_coupling_size_MHz": 0.219, "highest_NQR_line_MHz": 0.171}, "H9": {"Vzz_1e21_V_per_m2": 2.81, "asymmetry": 0.05, "isotope": "2H", "quadrupole_coupling_size_MHz": 0.195, "highest_NQR_line_MHz": 0.148}, "H10": {"Vzz_1e21_V_per_m2": 1.75, "asymmetry": 0.24, "isotope": "2H", "quadrupole_coupling_size_MHz": 0.121, "highest_NQR_line_MHz": 0.098}, "O1": {"Vzz_1e21_V_per_m2": -21.6, "asymmetry": 0.8, "isotope": "17O", "quadrupole_coupling_size_MHz": 13.3, "highest_NQR_line_MHz": 3.65}, "O2": {"Vzz_1e21_V_per_m2": -22.1, "asymmetry": 0.72, "isotope": "17O", "quadrupole_coupling_size_MHz": 13.7, "highest_NQR_line_MHz": 3.79}, "O3": {"Vzz_1e21_V_per_m2": -22.0, "asymmetry": 0.73, "isotope": "17O", "quadrupole_coupling_size_MHz": 13.6, "highest_NQR_line_MHz": 3.77}, "O4": {"Vzz_1e21_V_per_m2": -12.1, "asymmetry": 0.77, "isotope": "17O", "quadrupole_coupling_size_MHz": 7.46, "highest_NQR_line_MHz": 2.05}, "O5": {"Vzz_1e21_V_per_m2": -21.5, "asymmetry": 0.8, "isotope": "17O", "quadrupole_coupling_size_MHz": 13.3, "highest_NQR_line_MHz": 3.63}, "N1": {"Vzz_1e21_V_per_m2": -1.95, "asymmetry": 0.39, "Vzz_axis": "at 62° to its shortest bond (to O)", "isotope": "14N", "quadrupole_coupling_size_MHz": 0.963, "highest_NQR_line_MHz": 0.816}, "N2": {"Vzz_1e21_V_per_m2": -6.95, "asymmetry": 0.25, "Vzz_axis": "at 51° to its shortest bond (to C)", "isotope": "14N", "quadrupole_coupling_size_MHz": 3.43, "highest_NQR_line_MHz": 2.79}, "N3": {"Vzz_1e21_V_per_m2": -1.8, "asymmetry": 0.48, "Vzz_axis": "at 63° to its shortest bond (to O)", "isotope": "14N", "quadrupole_coupling_size_MHz": 0.891, "highest_NQR_line_MHz": 0.776}, "N4": {"Vzz_1e21_V_per_m2": -6.28, "asymmetry": 0.28, "Vzz_axis": "at 88° to its shortest bond (to C)", "isotope": "14N", "quadrupole_coupling_size_MHz": 3.1, "highest_NQR_line_MHz": 2.55}, "N5": {"Vzz_1e21_V_per_m2": 3.67, "asymmetry": 0.65, "Vzz_axis": "at 80° to the line to its nearest atom, an H", "isotope": "14N", "quadrupole_coupling_size_MHz": 1.82, "highest_NQR_line_MHz": 1.66}, "N6": {"Vzz_1e21_V_per_m2": -6.87, "asymmetry": 0.36, "Vzz_axis": "at 49° to its shortest bond (to C)", "isotope": "14N", "quadrupole_coupling_size_MHz": 3.4, "highest_NQR_line_MHz": 2.85}}}, "structure": {"cell": {"a": 6.612, "b": 12.936, "c": 7.07, "beta": 113.77}, "sites": [["C", "2a", 0.007, 0, 0.4493], ["C", "2a", 0.0363, 0.0832, 0.5773], ["C", "2a", 0.1785, 0.8368, 0.9262], ["C", "2a", 0.3551, 0.0049, 0.625], ["C", "2a", 0.3631, 0.1789, 0.0352], ["C", "2a", 0.3732, 0.1555, 0.8479], ["C", "2a", 0.3654, 0.7643, 0.9729], ["C", "2a", 0.4061, 0.4823, 0.2839], ["H", "2a", 0.0745, 0.6409, 0.4069], ["H", "2a", 0.0765, 0.8159, 0.009], ["H", "2a", 0.0771, 0.8374, 0.7607], ["H", "2a", 0.2402, 0.824, 0.4135], ["H", "2a", 0.24, 0.9151, -0.0252], ["H", "2a", 0.3125, 0.5429, 0.3198], ["H", "2a", 0.3435, 0.4753, 0.1161], ["H", "2a", 0.3782, 0.7448, 0.5772], ["H", "2a", 0.3789, 0.4093, 0.3466], ["H", "2a", 0.4024, 0.721, 0.2772], ["O", "2a", 0.0638, 0.0837, 0.0105], ["O", "2a", 0.1909, 0.3829, 0.7937], ["O", "2a", 0.2469, 0.1683, 0.295], ["O", "2a", 0.2919, 0.7516, 0.4268], ["O", "2a", 0.3668, 0.5088, 0.7216], ["N", "2a", 0.1957, 0.4617, 0.6978], ["N", "2a", 0.2015, 0.9528, 0.4787], ["N", "2a", 0.2161, 0.1411, 0.1188], ["N", "2a", 0.2592, 0.0858, 0.6904], ["N", "2a", 0.4539, 0.7107, 0.1538], ["N", "2a", 0.4734, 0.7456, 0.8553]], "relaxed_in": "r²SCAN+rVV10", "starting_structure": "a measured one from the Crystallography Open Database"}, "ground_state": {"method": "r²SCAN+rVV10", "program": "dft", "energy_above_hull_meV_per_atom": 392, "magnetic_order": "none"}, "notes_on_the_results": {"notes": ["By Löwdin's projections, N2's p orbital along the axis of Vzz holds 1.53 electrons, and the two across it 1.19 each on average; N4's p orbital along the axis of Vzz holds 1.49 electrons, and the two across it 1.19 each on average; N6's p orbital along the axis of Vzz holds 1.53 electrons, and the two across it 1.19 each on average. These counts move charge from anions to cations, so they compare only between sites with like neighbours, and to about 0.03 electron. In our tests such counts followed large changes of a gradient, but not always those of about 10%.", "Where the asymmetry is near 1, Vzz's sign and axis say little.", "The remaining notes are on the crystal's structure and ground state.", "Its volume ends 6% smaller than in the measured structure from which it began. The calculation leaves out thermal and zero-point expansion."]}, "run_times": {"this_property": ["r²SCAN+rVV10 single point with electric field gradients (58 atoms, 90 k-points): 20 s on 16 vCPUs (AMD EPYC).", "r²SCAN+rVV10 single point (58 atoms, 90 k-points): 73 s on 16 vCPUs (Intel Xeon).", "Together these used 25 vCPU-minutes."]}}